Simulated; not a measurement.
{"formula": "Zn2In3Ga4", "space_group": "C2/m", "property": "Bader charges", "method": {"name": "r²SCAN, with Bader's analysis of the density", "program": "our DFT code", "known_error": "In our tests on over 100 crystals, our DFT code's and VASP's mean charges of an element differed by 0.01 e in the median, and by about 0.3 e at most, in perchlorates, where our DFT code's match a calculation with all the electrons."}, "notes": ["A Bader charge is not an oxidation state: in a salt it's usually smaller, and in an alloy it also counts how the atoms share the space.", "Our own script averages the atoms' charges, and gives any maximum of the density on a bond between two like atoms of a non-metal or metalloid to those atoms.", "Electrons between the atoms, as in an electride, count as an atom's unless the density has a maximum there."], "values": {"mean_charges_e": {"Zn": -0.15, "In": 0.28, "Ga": -0.13}, "mean_basin_volumes_Å3": {"Zn": 17.9, "In": 23.2, "Ga": 20.0}}, "structure": {"cell": {"a": 11.468, "b": 4.102, "c": 8.413, "beta": 110.43}, "sites": [["Zn", "4i", 0.3995, 0, 0.7388], ["In", "2a", 0, 0, 0], ["In", "4i", 0.3096, 0, 0.3798], ["Ga", "4i", 0.0104, 0, 0.66], ["Ga", "4i", 0.2462, 0, 0.9012]], "relaxed_in": "r²SCAN", "starting_structure": "a calculated one from the Alexandria database"}, "ground_state": {"method": "r²SCAN", "program": "our DFT code", "energy_above_hull_meV_per_atom": 83, "magnetic_order": "none"}, "run_times": {"this_property": ["Our DFT code, r²SCAN single point with Bader charges (9 atoms, 480 k-points): 16 s on 16 vCPUs (AMD EPYC)."]}}